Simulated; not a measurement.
{"formula": "BaSiAs2", "space_group": "C2/c", "property": "refractive index and optical absorption", "method": {"name": "r²SCAN+rVV10 by independent particles, moved to HSE06's gap, without excitons, local fields, phonons or spin–orbit coupling", "program": "dft", "known_error": "In our tests on 54 crystals with direct gaps over 1.2 eV, it missed the refractive index measured below the gap by 3% on average, while Abbe numbers were about a quarter too high, and absorption near the edge was often only half the measured."}, "notes": ["The onsets share the error of HSE06's gap. In our tests on 150 semiconductors to which it gave 1 to 4 eV, HSE06 missed the measured gap by 0.3 eV on average, and was up to about 1 eV too narrow in ionic ones."], "caution": "Some of these results are doubtful; see the notes after them.", "structure": {"cell": {"a": 10.766, "b": 10.767, "c": 15.131, "beta": 100.21}, "sites": [["Ba", "8f", 0.0358, 0.1869, 0.3966], ["Ba", "8f", 0.2159, 0.4367, 0.1121], ["Si", "8f", 0.1029, 0.1881, 0.6654], ["Si", "8f", 0.1455, 0.4369, 0.8332], ["As", "4e", 0, 0.4265, 0.25], ["As", "4e", 0, 0.9478, 0.25], ["As", "8f", 0.0465, 0.313, 0.93], ["As", "8f", 0.2053, 0.061, 0.5713], ["As", "8f", 0.2396, 0.1875, 0.251]], "relaxed_in": "r²SCAN+rVV10", "starting_structure": "a calculated one from the Alexandria database"}, "values": {"refractive_index_at_long_wavelengths": 3.01, "electronic_permittivity": 9.06, "refractive_index_at_589_nm": 3.5, "refractive_index_at_589_nm_by_polarisation": {"along b": 3.49, "along a": 3.49, "perpendicular to the ab plane": 3.53}, "birefringence_at_long_wavelengths": 0.017, "birefringence_at_589_nm": 0.041, "abbe_number": null, "onset_of_direct_absorption_at_1_per_μm_eV": 1.93, "onset_above_band_gap_eV": 0.71, "onset_of_direct_absorption_at_10_per_μm_eV": 2.5, "direct_absorption_at_589_nm_per_μm": 1.4, "efficiency_of_an_ideal_solar_cell_0.5_μm_thick_by_direct_absorption_percent": 16.4}, "ground_state": {"method": "r²SCAN+rVV10", "program": "dft", "energy_above_hull_meV_per_atom": 0, "magnetic_order": "none"}, "notes_on_the_results": {"notes": ["Every transition is moved up by 0.36 eV, which makes the least direct gap 1.26 eV, as in HSE06. The band gap in HSE06 is 1.23 eV, and without phonons nothing is absorbed between the two.", "The transition across r²SCAN+rVV10's least direct gap, at Γ, is forbidden or nearly so: its Kane energy 2|p|²/m is under 0.01 eV. The first transition at that point whose mean Kane energy is 1 eV or more lies 1.04 eV higher.", "Direct absorption that is under 1 per μm, but can still matter in a thick piece, begins at the least direct gap of 1.26 eV.", "Some polarisation reaches 1 per μm at 1.82 eV, and at 2.05 eV all of them do, a spread of 0.23 eV. The first polarisation lies at 19° from a and the last at 34° from c, 85° apart.", "Up to 8 eV, the mean ε₂, smoothed by 0.1 eV, has a peak of 16 at 4.6 eV.", "Light of 589 nm lies above the direct gap, so the index there is the real part of a complex one, which we haven't tested and which can change fast with the wavelength. The mean index rises by 0.4562 from 656 to 486 nm, for an Abbe number of 5.5, which doesn't count, since the crystal absorbs at or near those wavelengths.", "Sunlight (AM1.5G) offers 38.7 mA/cm² above the band gap of 1.23 eV, of which a film 500 nm thick on a mirror, with no reflection at its front, absorbs 19.6. With only the radiative loss of a perfect absorber with that gap, a film's efficiency would be 16.4%.", "The remaining notes are on the crystal's structure and ground state.", "At its size, the gap in r²SCAN+rVV10 is typically 20 to 40% too narrow, by our tests, and can be under half the real one."]}, "run_times": {"this_property": ["HSE06 single point with band energies (32 atoms, 12 k-points, bands at 5 k-points): 52 s on 32 vCPUs (AMD EPYC).", "r²SCAN+rVV10 single point with independent-particle optics (32 atoms, 48 k-points, 370 bands, k·p interpolation between the k-points): 1.8 min on 16 vCPUs (AMD EPYC).", "r²SCAN+rVV10 single point with independent-particle optics (32 atoms, 48 k-points, 1 k-point for the optics, 89 empty bands): 72 s on 16 vCPUs (AMD EPYC).", "Together these used 75 vCPU-minutes."]}}